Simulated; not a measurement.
{"formula": "SnGe4O9", "space_group": "C2", "property": "Bader charges", "method": {"name": "r²SCAN, with Bader's analysis of the density", "program": "our DFT code", "known_error": "In our tests on over 100 crystals, our DFT code's and VASP's mean charges of an element differed by 0.01 e in the median, and by about 0.3 e at most, in perchlorates, where our DFT code's match a calculation with all the electrons."}, "notes": ["Sites are numbered by element in the order of the structure's list, and are given only where an element's atoms differ by 0.05 e or more.", "A Bader charge is not an oxidation state: in a salt it's usually smaller, and in an alloy it also counts how the atoms share the space.", "Our own script averages the atoms' charges, and gives any maximum of the density on a bond between two like atoms of a non-metal or metalloid to those atoms.", "The values leave out spin–orbit coupling.", "The remaining notes are on the crystal's structure and ground state.", "The gap in r²SCAN is typically 20 to 30% too narrow, by our tests."], "structure": {"cell": {"a": 7.385, "b": 11.504, "c": 4.645, "beta": 114.76}, "sites": [["Sn", "2a", 0, 0, 0], ["Ge", "2a", 0, 0.708, 0], ["Ge", "2b", 0, 0.5318, 0.5], ["Ge", "4c", 0.2198, 0.3108, 0.3185], ["O", "2a", 0, 0.2709, 0], ["O", "4c", 0.1059, 0.8385, 0.8445], ["O", "4c", 0.1307, 0.5981, 0.8642], ["O", "4c", 0.1983, 0.4434, 0.4966], ["O", "4c", 0.22, 0.7045, 0.3933]], "relaxed_in": "r²SCAN", "starting_structure": "a calculated one from the Open Quantum Materials Database"}, "values": {"mean_charges_e": {"Sn": 1.56, "Ge": 2.53, "O": -1.3}, "charges_of_unlike_sites_e": {"Ge1": 2.59, "Ge2": 2.5, "Ge3": 2.53}, "mean_basin_volumes_Å3": {"Sn": 22.6, "Ge": 7.1, "O": 14.2}}, "ground_state": {"method": "r²SCAN", "program": "our DFT code", "energy_above_hull_meV_per_atom": 73, "magnetic_order": "none"}, "run_times": {"this_property": ["Our DFT code, r²SCAN single point with Bader charges (14 atoms, 224 k-points): 31 s on 4 vCPUs (AMD EPYC)."]}}